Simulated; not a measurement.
{"film": "amorphous Si₄O₅N₂", "guest": "Zn", "method": "Plane-wave PAW DFT in our DFT code, at Γ, in fixed periodic cells with one added atom of the guest. Many starts were proposed by a learned potential, and r²SCAN found every structure here, with a cutoff of 330 eV, coarse grids and a held total spin. Energies are single points at those structures, with a free spin and the program's search for lower electronic states, in r²SCAN, r²SCAN+rVV10 and PBEsol at 570 eV, and in HSE06 and DD-PBE0 at 510 eV. (The cutoffs are smooth, and the program's warnings quote their upper ends, 10% higher.) Another method may prefer another site, spin or path than r²SCAN's. DD-PBE0 is PBE0 with 1/ε∞ of exact exchange, here 0.39. A full shell with a wide gap was tested for a magnetic state only in r²SCAN. There is no spin–orbit coupling, and no thermal or zero-point term. A cell's highest filled and lowest empty Kohn–Sham levels are given where they lie at the guest, shifted for its images, which can put them outside the gap.", "cells": "The film is modelled by 6 periodic cells, with no surface, which were chosen from 32 for a low energy, a wide gap and few dangling bonds. First learned NEP potentials quenched them from the melt at a median rate of about 4 K/ps and a chosen density, with springs against gas molecules, and the learned PET-MAD-S 1.6 annealed those. r²SCAN, in an earlier build of our DFT code, then aged each by keeping whichever of over 100 local disturbances lowered it, and r²SCAN+rVV10 relaxed it to zero stress. This record uses 2 of them.", "check_against_measurements": "We found no measured energy of solution or charge level to check these against. Ten ions' bonds in silica, two silicate glasses and As₂Se₃ were a mean of 3.7% from those in X-ray absorption, and mostly too long, which missed our mark of 3%. The measured ions have compensating charges nearby, which these lack, and six are in a glass of another composition.", "known_errors": "Cells scatter by a median 0.14 eV, and in 10 trials another seed's first search moved the stablest energy by a mean of 0.15 eV (each about 6% of a typical one), and at worst by 0.65 eV. In cells four times as large, 9 energies at charge +1 moved by a mean of 0.02 eV (about 1%), 16 at +2 by 0.10 eV (2%), and 10 at higher charges by 0.25 eV (5%), and at worst by 0.53 eV. About a tenth of charged sites have a potential that is centred away from the guest, and can be further off. VASP's r²SCAN, at the same structures, differed from 21 energies of solution by a mean of 0.04 eV (1.5%). A search twice as hard found a site over 0.1 eV lower for 16 of 81 charges, and ended that much higher for 3. Real films have rarer and deeper sites, and other defects, than a few small cells do, and their density may differ.", "film_alone": {"atoms_in_a_cell": {"N": 20, "O": 50, "Si": 40}, "density_g_per_cm3": 2.5, "r²SCAN_permittivity_at_Γ_as_a_median_of_three_cells": {"static": 4.71, "optical": 2.55}, "gap_at_Γ_eV": {"r²SCAN": 4.7, "r²SCAN+rVV10": 4.6, "PBEsol": 4.09, "HSE06": 5.65, "DD-PBE0": 7.7}}, "definitions": "An energy of solution is that of moving one atom from its own crystal (hcp Zn, relaxed in each semilocal method on a dense mesh), or from the vacuum, to the lowest site found in a cell. Any electrons go to or from the middle of that method's gap. A real contact sets another Fermi level, and each eV higher adds the charge × 1 eV, so a negative energy needn't mean that the metal dissolves. A charge is the whole cell's, and needn't be the guest's oxidation state. Its images are corrected by Kumagai and Oba's scheme. Charges from 0 to +2 were tried. A learned potential relaxed over 100 starts in a cell, in its voids and its bonds, and at each charge r²SCAN relaxed the lowest few and some others. The guest replaces no atom, so a slow reaction with the film could end lower. A charge has values only if r²SCAN leaves no loose electron, hole or spin in the film in at least half of the cells, though the film's own bonds may take up or give a pair of electrons. A level under 0 or over the gap lies in a band. Two of the film's atoms count as bonded up to 0.33 Å over their covalent radii's sum, unless both are Si, Ge, B or P and they share two or more N, O or C neighbours. A bond is listed as broken or made only if their distance also changes by over 0.5 Å, and a metal's contacts with metals, Si or Ge aren't listed.", "stablest_charge_at_mid-gap": {"r²SCAN": "0", "r²SCAN+rVV10": "0", "PBEsol": "0", "HSE06": "0", "DD-PBE0": "0"}, "its_mean_energy_of_solution_eV": {"from_its_crystal": {"r²SCAN": 0.59, "r²SCAN+rVV10": 0.53, "PBEsol": 0.79}, "from_the_free_atom": {"r²SCAN": -0.89, "r²SCAN+rVV10": -1.16, "PBEsol": -0.8, "HSE06": -0.61, "DD-PBE0": -0.75}}, "mean_charge_levels_over_the_valence_edge_eV": {"r²SCAN": {"+2/+1": 1.3, "+1/0": 1.67}, "r²SCAN+rVV10": {"+2/+1": 1.28, "+1/0": 1.71}, "PBEsol": {"+2/+1": 1.22, "+1/0": 1.33}, "HSE06": {"+2/+1": 2.04, "+1/0": 2.17}, "DD-PBE0": {"+2/+1": 3.17, "+1/0": 3.35}}, "methods_agree_on": {"the_stablest_charge": true, "the_sign_from_its_crystal": true, "the_sign_from_the_free_atom": true}, "by_charge": {"0": {"mean_from_its_crystal_eV": {"r²SCAN": 0.59, "r²SCAN+rVV10": 0.53, "PBEsol": 0.79}, "mean_from_the_free_atom_eV": {"r²SCAN": -0.89, "r²SCAN+rVV10": -1.16, "PBEsol": -0.8, "HSE06": -0.61, "DD-PBE0": -0.75}, "r²SCAN_lowest_sites": {"cell 1": {"from_its_crystal_eV": 1.42, "film's_bonds_changed": "none", "neighbours_Å": "none (the nearest is O at 3.25)", "guest's_Bader_charge_e": 0.1, "cell's_moment_μB": 0, "highest_filled_level": {"over_the_film's_valence_edge_eV": 1.3, "share_on_the_guest": 0.78}, "atoms_within_3.6_Å_of_the_guest_xyz": "O -0.99 0.85 -2.98; O 2.32 0.24 2.30; O -1.07 -3.11 -0.54; O 1.58 -2.83 -1.01; O -2.55 1.96 -1.20; O -2.00 2.55 1.22; O -2.69 -1.84 1.18; N 2.95 1.90 0.01; Si 3.36 0.58 1.08"}, "cell 2": {"from_its_crystal_eV": -0.25, "film's_bonds_changed": {"broken": {"Si–N": 1, "Si–O": 1}, "made": {"Si–O": 1}}, "neighbours_Å": "N 1.97, Si 2.38, O 2.41, O 2.42", "guest's_Bader_charge_e": 0.76, "cell's_moment_μB": 0, "atoms_within_3.6_Å_of_the_guest_xyz": "N -0.15 1.65 -1.05; Si 0.33 -2.00 1.25; O 1.54 1.50 1.08; O -2.38 -0.33 0.31; Si 1.08 2.47 -0.17; O 2.84 -0.52 0.50; Si -2.56 -1.30 -1.04; O -0.91 -2.17 2.30; O -1.91 -2.66 -0.39; Si 2.81 0.64 1.61; O 2.43 -1.63 -1.70; O -0.87 0.15 3.36; N 0.70 -3.40 0.28; Si -0.94 2.41 -2.38"}}}, "+1": {"mean_from_its_crystal_eV": {"r²SCAN": 1.26, "r²SCAN+rVV10": 1.12, "PBEsol": 1.5}, "mean_from_the_free_atom_eV": {"r²SCAN": -0.22, "r²SCAN+rVV10": -0.57, "PBEsol": -0.08, "HSE06": 0.04, "DD-PBE0": -0.25}, "r²SCAN_lowest_sites": {"cell 1": {"from_its_crystal_eV": 1.7, "charge_correction_in_that_eV": 0.29, "film's_bonds_changed": {"broken": {"Si–N": 1}, "made": {"Si–O": 1}}, "neighbours_Å": "N 1.94", "guest's_Bader_charge_e": 0.68, "cell's_moment_μB": 1.0, "guest's_Hirshfeld_moment_μB": 0.64, "highest_filled_level": {"over_the_film's_valence_edge_eV": 1.5, "share_on_the_guest": 0.62}, "lowest_empty_level": {"over_the_film's_valence_edge_eV": 3.16, "share_on_the_guest": 0.56}, "atoms_within_3.6_Å_of_the_guest_xyz": "N -1.09 -1.20 1.07; N -0.23 -1.19 -2.33; O -0.44 0.62 2.81; Si -1.04 -0.88 2.74; N -1.40 1.68 -2.30; Si -2.22 -2.27 0.47; Si -0.93 0.19 -3.12; O 2.45 -1.49 -1.56; O 2.05 2.42 1.25; O -2.89 1.90 -0.13; Si 1.28 -2.11 -2.49"}, "cell 2": {"from_its_crystal_eV": 0.82, "charge_correction_in_that_eV": 0.31, "film's_bonds_changed": {"broken": {"Si–N": 2, "Si–O": 1}, "made": {"Si–O": 2}}, "neighbours_Å": "N 1.81, N 1.82, O 2.43", "guest's_Bader_charge_e": 1.15, "cell's_moment_μB": 1.0, "atoms_within_3.6_Å_of_the_guest_xyz": "N -1.57 0.91 -0.08; N 1.75 -0.46 0.13; O 0.64 0.63 2.26; Si 2.13 0.50 1.50; Si -2.09 0.90 -1.66; N 0.71 2.52 -1.31; Si -2.59 1.15 1.26; Si 2.51 -1.57 -0.95; O -0.94 1.19 -2.77; O -0.74 -1.84 -2.66; O 1.78 0.63 -2.78; Si 0.62 1.76 -2.82; O 1.66 -2.13 -2.24; O -2.84 -0.45 -2.12; Si -0.46 0.87 3.44"}}}, "+2": {"mean_from_its_crystal_eV": {"r²SCAN": 2.31, "r²SCAN+rVV10": 2.14, "PBEsol": 2.33}, "mean_from_the_free_atom_eV": {"r²SCAN": 0.84, "r²SCAN+rVV10": 0.45, "PBEsol": 0.74, "HSE06": 0.82, "DD-PBE0": 0.43}, "r²SCAN_lowest_sites": {"cell 1": {"from_its_crystal_eV": 2.4, "charge_correction_in_that_eV": 1.26, "film's_bonds_changed": {"broken": {"Si–N": 1}, "made": {"Si–O": 1}}, "neighbours_Å": "N 1.90, N 2.12, O 2.28", "guest's_Bader_charge_e": 1.23, "cell's_moment_μB": 0, "lowest_empty_level": {"over_the_film's_valence_edge_eV": 2.53, "share_on_the_guest": 0.43}, "atoms_within_3.6_Å_of_the_guest_xyz": "N -0.14 -1.43 1.23; N -0.25 1.10 -1.80; O -1.82 1.36 0.18; N 0.83 -1.66 -2.06; Si -1.98 1.42 -1.47; Si 0.16 -0.32 -2.88; Si -1.19 -2.68 0.71; O 0.58 0.25 3.08; Si -0.01 -1.25 2.95; O -2.90 0.13 -1.85; O -2.68 -2.04 1.10; N -1.22 -3.23 -0.92"}, "cell 2": {"from_its_crystal_eV": 2.22, "charge_correction_in_that_eV": 1.24, "film's_bonds_changed": {"broken": {"Si–N": 2, "Si–O": 1}, "made": {"Si–O": 2}}, "neighbours_Å": "N 1.81, N 1.84, O 2.41", "guest's_Bader_charge_e": 1.16, "cell's_moment_μB": 0, "atoms_within_3.6_Å_of_the_guest_xyz": "N -1.54 0.96 -0.10; N 1.76 -0.50 0.15; O 0.65 0.66 2.23; Si 2.15 0.56 1.47; Si -2.07 0.96 -1.69; N 0.73 2.58 -1.35; Si -2.57 1.23 1.23; Si 2.52 -1.50 -1.02; O -0.92 1.25 -2.80; O -0.73 -1.80 -2.68; O 1.81 0.69 -2.79; Si 0.63 1.81 -2.86; O 1.68 -2.09 -2.29; O -2.82 -0.38 -2.14; Si -0.44 0.93 3.42"}}}}, "doubts": ["Some of these results are doubtful; see the notes after them."], "notes_on_the_results": {"doubts": ["No lower charge than the stablest was tried.", "At charge +1 in cell 2, in r²SCAN, r²SCAN+rVV10, PBEsol, HSE06 and DD-PBE0, much of the spin lies in the film, away from the guest."]}, "run_times": ["the guest's starting places, by geometry alone, 2 runs: 10 to 22 s each on 4 vCPUs (AMD EPYC, Intel Xeon).", "relaxations with a learned potential, and not DFT, 12 runs (111 atoms): 6 to 25 s each on one shared H100.", "relaxations at each charge, in r²SCAN at the searches' cutoff, in our DFT code, 2 runs (111 atoms): 1,311 to 2,617 s each on 8 vCPUs (Intel Xeon).", "single points in r²SCAN, then r²SCAN+rVV10, then PBEsol, with the search for lower states, in our DFT code, 8 runs (110 to 111 atoms): 59 to 416 s each on 8 vCPUs (AMD EPYC, Intel Xeon).", "single points in HSE06, then DD-PBE0, with the search for lower states, in our DFT code, 2 runs (110 atoms): 13 s each on one H200.", "single points in HSE06, then DD-PBE0, with the search for lower states, in our DFT code, 3 runs (111 atoms): 127 to 566 s each on 16 vCPUs (AMD EPYC, Intel Xeon).", "relaxations of the film with the guest taken out, in r²SCAN at the searches' cutoff, in our DFT code, 2 runs (110 atoms): 310 to 318 s each on 4 vCPUs (AMD EPYC, Intel Xeon).", "relaxations at each charge, in r²SCAN at the searches' cutoff, in our DFT code (111 atoms): 445 s on 4 vCPUs (Intel Xeon).", "single points in HSE06, then DD-PBE0, with the search for lower states, in our DFT code, 3 runs (111 atoms): 15 to 22 s each on one H100.", "single points in r²SCAN, with the search for lower states, in our DFT code (110 atoms): 138 s on 8 vCPUs (Intel Xeon).", "the free atom in r²SCAN, in our DFT code (1 atoms): 19 s on 8 vCPUs (AMD EPYC).", "the free atom in r²SCAN+rVV10, in our DFT code (1 atoms): 18 s on 8 vCPUs (AMD EPYC).", "the free atom in PBEsol, in our DFT code (1 atoms): 8 s on 8 vCPUs (AMD EPYC).", "the free atom in HSE06, in our DFT code (1 atoms): 29 s on 8 vCPUs (AMD EPYC).", "the free atom in DD-PBE0, in our DFT code (1 atoms): 60 s on 8 vCPUs (Intel Xeon).", "the guest's own crystal, relaxed in r²SCAN, in our DFT code (2 atoms): 11 s on 8 vCPUs (AMD EPYC).", "the guest's own crystal, relaxed in r²SCAN+rVV10, in our DFT code (2 atoms): 12 s on 8 vCPUs (AMD EPYC).", "the guest's own crystal, relaxed in PBEsol, in our DFT code (2 atoms): 8 s on 8 vCPUs (AMD EPYC)."]}